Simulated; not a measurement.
{"formula": "ErAl3(BO3)4", "space_group": "R32", "property": "relaxed structure and formation energy", "method": {"name": "r²SCAN", "program": "our DFT code", "known_error": "On compounds of trivalent lanthanides with 4f in the core in our tests, it missed measured volumes by 1.5% and five formation enthalpies by 0.1 eV per atom on average. Its competing phases and elements may have used any of our builds. Put on one zero, their energies agreed within 0.13 meV per atom in nine of ten, but about one magnetic run in fifty ended in another state."}, "notes": ["A learned potential took the relaxation's first steps, and DFT finished it. No distortion of lower symmetry was looked for, except any that an order of spins or orbitals brings, so the crystal may be unstable against one.", "The hull is built from a list of measured and predicted phases of these elements, in the same method. Most of those were relaxed by a learned potential and then loosely by DFT, which in a few left the potential's cell as it was.", "A label such as B1 counts that element's sites, in the structure's order.", "Our list of phases has no other structure of this formula, so none was compared.", "Er is calculated as trivalent, with its 4f electrons held in the core, so their moment and levels are left out. Its PAW file is pslibrary's, regenerated with an added f projector that was set by agreement with VASP.", "Holding 4f in the core leaves false steps in formation energy from one lanthanide to the next. In our tests against measurement, and relative to La₂O₃, the sesquioxides in plain r²SCAN are bound too weakly by 0.4 eV for each Pr, 0.25 for Nd and 0.1 for Sm, and too strongly by up to 0.1 for Tb to Er and 0.2 for Tm. Gd's and Lu's, with 4f in the valence, are 0.15 and 0.2 too weak on that scale. The steps are smaller in alloys. The energy above the hull mostly cancels these steps. A frozen 4f shell overstates the lanthanides' contraction. In our r²SCAN tests against measured cells, insulators' volumes were typically 2% too large with Pr or Nd and 1 to 2% too small with Dy to Tm, against 0.5% too large with Y, La or Lu.", "The gap in r²SCAN is usually too narrow, but the 4f levels that are left out, above all Pr's and Tb's, can really lie inside a wide gap, and make the real one narrower still."], "values": {"formation_energy_eV_per_atom": -3.09, "energy_above_hull_meV_per_atom": 0, "band_gap_eV": 6.36, "gap_is_direct": false, "least_direct_gap_eV": 6.42, "density_g_per_cm3": 4.5, "volume_Å3_per_atom": 8.93, "magnetic_order_without_4f_moments": "none", "dimensions_of_bonding": 3, "is_polar": false, "nearest_neighbours_Å": {"B–O": 1.37, "Al–O": 1.86, "Er–O": 2.3}, "neighbours": {"Er": "6 O at 2.30 Å [distorted ErO₆ trigonal prism; 6 more O at 3.05 Å]", "Al": "6 O (2 at 1.86, 2 at 1.91 and 2 at 1.92 Å) [AlO₆ octahedron, angles 78 to 99°]", "B1 and B2": "3 O at 1.37 to 1.38 Å", "O1 and O2": "1 B at 1.37 to 1.38 Å and 2 Al at 1.91 to 1.92 Å", "O3": "1 B at 1.37 Å, 1 Al at 1.86 Å (B–O–Al 133°) and 1 Er at 2.30 Å"}, "shortest_distances_of_other_pairs_Å": {"Al–Al": 2.99, "Er–Al": 3.63}, "lowest_mixture_of_other_formulas": [{"formula": "Al8O5(BO4)(BO3)3", "space_group": "C2/m", "share_of_atoms": 0.562, "formation_energy_eV_per_atom": -3.087}, {"formula": "ErB3O6", "space_group": "Pnma", "share_of_atoms": 0.375, "formation_energy_eV_per_atom": -3.011, "structure_is_from": "the Materials Project"}, {"formula": "ErBO3", "space_group": "C2/c", "share_of_atoms": 0.062, "formation_energy_eV_per_atom": -3.421, "structure_is_from": "the Materials Project"}], "energy_above_that_mixture_meV_per_atom": -10}, "measured": ["Measured at an unlisted temperature: a = 9.283 Å and c = 7.223 Å (Malakhovskii et al., Chemical Physics, 2013; COD 1529269). The relaxed volume is 0.6% smaller. In the measured cell, the relaxed fractional coordinates put every atom within 0.02 Å of its measured place.", "Measured: volume 8.99 Å³/atom (296 K, diffraction)."], "structure": {"cell": {"a": 9.269, "c": 7.2}, "sites": [["Er", "3a", 0, 0, 0], ["Al", "9d", 0.5556, 0, 0], ["B", "3b", 0, 0, 0.5], ["B", "9e", 0.4435, 0, 0.5], ["O", "9e", 0.5918, 0, 0.5], ["O", "9e", 0.8512, 0, 0.5], ["O", "18f", 0.0328, 0.2159, 0.1867]], "relaxed_in": "r²SCAN", "before_relaxation": {"source": "a measured one from the Crystallography Open Database", "space_group": "R32", "cell": {"a": 9.283, "c": 7.223}, "sites": [["Er", "3a", 0, 0, 0], ["Al", "9d", 0.556, 0, 0], ["B", "3b", 0, 0, 0.5], ["B", "9e", 0.4423, 0, 0.5], ["O", "9e", 0.5916, 0, 0.5], ["O", "9e", 0.851, 0, 0.5], ["O", "18f", 0.0335, 0.2175, 0.1873]]}}, "notes_on_the_results": {"notes": ["Through its 6 O, Er shares corners with 6 Al and 6 B. Through its 6 O, Al shares edges with 2 Al, and corners with 2 Er and 6 B. Through its 3 O, B1 shares corners with 6 Al. Through its 3 O, B2 shares corners with 2 Er and 4 Al.", "The formation energy is relative to hcp Er (taken without spin, though weak 5d moments would lower that metal by about 20 meV per atom in r²SCAN with 4f frozen), fcc Al, α-rhombohedral B and O₂ molecules.", "The relaxed crystal is itself among the listed phases, one from the Materials Project, and the Materials Project or the COD lists a sample in its space group.", "No moments survive from a start with parallel spins.", "The band gap is indirect, from the zone-boundary point k = (0.5, 0.5, 0) to a point near k = (0.03, 0, 0.58). The least direct gap lies at a point near k = (0.19, 0.05, 0.57). Here k is in the reciprocal axes of the conventional cell."]}, "run_times": {"relaxation_and_ground_state": ["The learned potential PET-OMat, first guess at the structure, which DFT may not use (20 atoms): 20 s on 4 vCPUs (Intel Xeon).", "Our DFT code, r²SCAN single point, 2 runs (20 atoms): 11 s (4×4×4 k-mesh, spin-polarised) and 15 s (208 k-points) on 4 vCPUs (AMD EPYC).", "Our DFT code, r²SCAN relaxation (20 atoms, 4×4×4 k-mesh, 5 steps): 18 s on 4 vCPUs (AMD EPYC).", "Our DFT code, r²SCAN single point with band energies (20 atoms, 4×4×4 k-mesh, bands at 63 k-points): 9 s on 16 vCPUs (AMD EPYC).", "Our DFT code, r²SCAN single point with band energies, 2 runs (20 atoms, 4×4×4 k-mesh): 14 s (bands at 31 k-points) and 15 s (bands at 45 k-points) on 4 vCPUs (AMD EPYC).", "Together these used 8.6 vCPU-minutes."]}}